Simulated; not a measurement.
{"formula": "Ba4AgIn", "space_group": "C2/c", "property": "plasma frequency and Fermi velocity", "method": {"name": "r²SCAN", "program": "The DFT code and BoltzTraP2 26.3.1", "known_error": "In our tests on 28 metals, its plasma frequencies missed the measured ones by 13% in the median and were mostly too high, most of all in the magnets Fe and FeSn, at 1.7 and 2.6 times the measured."}, "notes": ["BoltzTraP2 interpolated the bands from 762 irreducible k-points. The sums over the Fermi surface are at 300 K, without spin–orbit coupling. The plasma frequency is Drude's, unscreened. All electrons are taken to have one mean free path λ, which isn't calculated. Correlations that make electrons heavier are left out.", "These are the figures of the magnetic order that is given, and can change much with that order.", "The remaining notes are on the crystal's structure and ground state.", "r²SCAN can give a metal moments that are too large, or that the real one lacks, and can choose the wrong order."], "caution": "The crystal's structure or ground state is in some doubt; see the notes after the results.", "structure": {"cell": {"a": 10.95, "b": 16.083, "c": 7.915, "beta": 125.41}, "sites": [["Ba", "8f", 0.1245, 0.1839, 0.0934], ["Ba", "8f", 0.2019, 0.4434, 0.278], ["Ag", "4e", 0, -0.0022, 0.25], ["In", "4e", 0, 0.6325, 0.25]], "relaxed_in": "r²SCAN", "starting_structure": "a calculated one from the Alexandria database"}, "values": {"plasma_frequency_eV": 1.33, "rms_fermi_velocity_1e5_m_per_s": 1.92, "resistivity_times_mean_free_path_1e-16_ohm_m2": 58.3, "lowest_plasma_frequency_eV": 1.21, "highest_plasma_frequency_eV": 1.53, "resistivity_times_mean_free_path_along_best_axis_1e-16_ohm_m2": 47.4, "resistivity_times_mean_free_path_along_worst_axis_1e-16_ohm_m2": 69.3, "spin_polarisation_of_current_percent": 5}, "ground_state": {"method": "r²SCAN", "program": "dft", "energy_above_hull_meV_per_atom": 59, "magnetic_order": "ferromagnetic"}, "notes_on_the_results": {"notes": ["The plasma frequency is 1.53 eV at 4° from c, 1.23 along b and 1.21 at 4° from the normal to the bc plane, with a root mean square of 1.33.", "The resistivity times λ is 47.4 × 10⁻¹⁶ Ω m² at 2° from c, 62.8 at 2° from the normal to the bc plane and 69.3 along b, with a harmonic mean of 58.3.", "The mean plasma frequency is 0.96 eV for the majority spin and 0.92 eV for the minority spin, which add in squares. In these sums the two spins have 0.44 and 0.44 states per eV and atom, with root-mean-square velocities of 1.96 and 1.87 × 10⁵ m/s. With one relaxation time, the current's spin polarisation is 5%, in favour of the majority spin.", "The remaining notes are on the crystal's structure and ground state.", "Another structure of this formula, one from Alexandria in space group P4/mmm, lies 21 meV per atom below the crystal."]}, "run_times": {"this_property": ["r²SCAN single point with band energies, 7 runs (12 atoms, 175 k-points, spin-polarised): from 2.0 min (bands at 109 k-points) to 3.5 min (bands at 320 k-points) on 16 vCPUs (Intel Xeon), summing to 20 min.", "BoltzTraP2, band interpolation and Boltzmann transport, 4 runs (12 atoms, 17 bands): from 2 s (39 irreducible k-points) to 4 s (762 irreducible k-points) on 4 vCPUs (AMD EPYC), summing to 11 s.", "Together these used 5.3 vCPU-hours."]}}